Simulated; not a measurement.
{"formula": "ScHfNiRu", "space_group": "F-43m", "property": "Bader charges", "method": {"name": "r²SCAN, with Bader's analysis of the density", "program": "our DFT code", "known_error": "In our tests on over 100 crystals, our DFT code's and VASP's mean charges of an element differed by 0.01 e in the median, and by about 0.3 e at most, in perchlorates, where our DFT code's match a calculation with all the electrons."}, "notes": ["A Bader charge is not an oxidation state: in a salt it's usually smaller, and in an alloy it also counts how the atoms share the space.", "Our own script averages the atoms' charges, and gives any maximum of the density on a bond between two like atoms of a non-metal or metalloid to those atoms.", "Electrons between the atoms, as in an electride, count as an atom's unless the density has a maximum there.", "The values leave out spin–orbit coupling."], "caution": "The crystal's structure or ground state is in some doubt; see the notes after the results.", "values": {"mean_charges_e": {"Sc": 1.52, "Hf": 1.45, "Ni": -1.1, "Ru": -1.88}, "mean_basin_volumes_Å3": {"Sc": 10.1, "Hf": 14.0, "Ni": 17.2, "Ru": 23.4}}, "structure": {"cell": {"a": 6.375}, "sites": [["Sc", "4a", 0, 0, 0], ["Hf", "4b", 0.5, 0.5, 0.5], ["Ni", "4c", 0.25, 0.25, 0.25], ["Ru", "4d", 0.75, 0.75, 0.75]], "relaxed_in": "r²SCAN", "starting_structure": "a calculated one from the Alexandria database"}, "ground_state": {"method": "r²SCAN", "program": "our DFT code", "energy_above_hull_meV_per_atom": 72, "magnetic_order": "ferromagnetic", "kind_of_order_is_decided_in_this_method": false}, "notes_on_the_results": {"notes": ["The remaining notes are on the crystal's structure and ground state.", "The magnetic order is undecided, since the lowest states are too close to rank with confidence. DFT often gives a metal weak moments that the real one lacks, so this one's may not be real."]}, "run_times": {"this_property": ["Our DFT code, r²SCAN single point with Bader charges (4 atoms, 3,456 k-points, spin-polarised): 2.1 min on 4 vCPUs (AMD EPYC)."]}}